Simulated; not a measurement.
{"title": "A matched pair for the selective deposition of Mo: MoO₂Br₂, with aniline as the inhibitor, on TiN(100) and on SiO₂", "precursor": "MoO₂Br₂ [dibromodioxomolybdenum]", "inhibitor": "aniline", "co-reactant": "H₂ [hydrogen]", "series": ["Selective deposition: each precursor, after aniline, on two surfaces. The first is bare TiN(100), and the second is amorphous SiO₂ with 4.1 OH per nm²", "Selective deposition: MoO₂Br₂ [dibromodioxomolybdenum], after each inhibitor, on two surfaces. The first is bare TiN(100), and the second is amorphous SiO₂ with 4.1 OH per nm²"], "method": "Plane-wave PAW DFT, on periodic slabs. Learned potentials quenched any glass and proposed the poses and paths, and r²SCAN+rVV10 refined the lowest, so it gives the structures, bond lengths and charges. The other functionals' energies are single points on those structures, with hybrids only where the slab has a gap. A lower pose or path may exist, and only a few sorts of first reaction were searched. On a layer those were up to three sorts at what is left of the surface, and one attack on the inhibitor.", "known_errors": "Such calculations failed our test of whether they predict a measured selectivity. A kinetic rule, which we fixed beforehand, turned their energies into a call of growth on one surface, on the other, or with no selectivity. It was right for 22 of 50 published cases (44%), where always saying “no selectivity” is right for 25. Of the 25 selective cases it got 6 and had 3 backwards, and it called 9 of the other 25 selective. Where all the functionals agreed it was right for 19 of 38. On 24 further cases it got 11, as does that same guess. This tests the slabs, the energies and that rule together, and says nothing of any one energy's accuracy. The simpler comparisons of rates that are given here weren't tested themselves, and neither they nor the methods' agreement should be read as a forecast of whether or where a film grows. Each surface is one small, ideal patch, which is taken to stay as it is. A rate is that of the most reactive site that was found, however scarce, so a face with few such sites can seem as reactive as one with many. Steps, grain boundaries, dirt, later reactions, the precursor's decomposition in the gas and the growth of nuclei are left out, so a ratio of first steps' rates isn't a film's selectivity. This method's transition states missed our check against measurements: r²SCAN+rVV10 put 18 of 19, mostly of small molecules on silicon and metals, lower against the gas than experiments do, and was off by 0.38 eV on average (76% of their mean size, or 3.7 decades in a rate at 250 °C), and rev-vdW-DF2 by 0.30 eV (59%). A second check judged r²SCAN+rVV10's mean errors by pass marks that we fixed beforehand. Its measurements are mostly of small molecules, and its desorptions mostly of weakly bound ones, near 200 K. The 55 free-energy barriers to desorption from metals were 22% off, mostly too high, which passes, but is no better than guessing one value for all (rev-vdW-DF2 was 30% off, mostly too low, and misses). Without Au and Ag r²SCAN+rVV10's error is 32%, which would miss. The 31 on bare oxides and graphite were 18% off, which passes (rev-vdW-DF2 was 29% off, and misses). The 20 prefactors of desorption were 1.5 decades off, mostly too high, which only just passes, but is no better than guessing one value for all. The 16 free-energy barriers to a first reaction on metals were 26% off, mostly too low, which misses (rev-vdW-DF2 was 26% off, mostly too low, and misses). The 14 free-energy barriers to a layer's decomposition on metals were 51% off, mostly too high, which misses, and is no better than guessing one value for all (rev-vdW-DF2 was 50% off, and misses). The worst was four times too high, in a perfect layer that left its fragments no free site, and 3 more layers gave no value. The 10 chances that a precursor reacts at a collision were 4.2 decades off, too high in 8, which misses, and is no better than guessing one value for all (rev-vdW-DF2 was 4.0 decades off, too high in 8, and misses). About half of those references are our estimates from the dose that saturates a face, whereas the calculation is for its best site. The 12 chances that H₂ or CH₄ reacts at a collision with a metal were 1.6 decades off, too high in 12, which passes (rev-vdW-DF2 was 1.0 decades off, too high in 10, and passes). The 43 full layers' densities were 27% off, which misses. On metals the outcome was right for 42 of 43 molecules that react on heating, and 18 of 27 that leave whole, which misses. Another 5 of its slowest cases hadn't ended. No rate was checked for a precursor of Mo, Ru or Hf, on a native oxide, or for any precursor on a layer. The SiO₂ slab isn't in its lowest form. The values here count from the slab as it was prepared, unless they say otherwise.", "definitions": "Energies are electronic ones, in eV, with no zero-point term. A binding energy, a top and a reaction energy count from the surface and the molecule apart, and are negative where they lie lower. A reaction's top is its highest saddle, or what stands in for one, and its products may lie higher still. Its barrier is that top above the whole molecule's bound state, as it's given. No barrier was searched between that state and the gas or a path's start, so the desorption barrier is taken as the binding's size. A reaction's values are those of the site where its path was followed, and its product may lie lower at another. A table of the fastest reaction's rates takes each method's own fastest at each temperature. But on a layer each reaction's way in from the gas was followed too, and gives the top where it's the harder step. A layer's loss counts from the intact layer, with any co-reactant apart. It's that of one of the better-held molecules, so a weaker one may go sooner, and the last ones later. A method that has no value for it is given r²SCAN+rVV10's in the fates. Those and the uptakes are a freshly dosed layer's, before any co-reactant. A star marks what is bound to the surface, and ·H a molecule or ligand that has taken up a hydrogen.", "rates": {"about": "Rates are by transition-state theory, from each named method's energies on r²SCAN+rVV10's structures, with a value for each temperature. The spread is the range of the methods' logarithms. rev-vdW-DF2 and optB88-vdW are close kin, so their agreement shows little. Gases are ideal, with their translation, rigid rotation, symmetry number and spin. Calculated vibrations are r²SCAN+rVV10's harmonic ones, of the whole molecule and of the surface's light atoms that it engages. A small imaginary one counts as real, and any under 50 cm⁻¹ is raised to that. Estimated vibrations come from a rule of ours, which turns a gas's rigid motions into soft vibrations and is fitted to calculated ones, so their prefactors are only typical ones. On 919 calculated states, most of them outside that fit, it misses the free energy's thermal part by 12% on average (about 13-fold in a rate at 280 °C), and by far more with bulky ligands, so it's shifted to match a like calculated state where there is one. Every site is taken to cover 0.2 nm², to match the calculated one, to ignore its neighbours and to trap each molecule that strikes it while it's empty. Desorption follows from that by detailed balance. “At once” marks a constant over kT/h, about 10¹³ s⁻¹, where this theory fails and no spread is given. A reaction's rate is how fast an unreacted site is converted for good, if that were its only reaction. A product can fall back until its by-product leaves, or until a further step uses it up, which is assumed to take a second. Only the time that a site spends unreacted is counted, so a rate can exceed that step's. A layer's group that leaves as a molecule counts as lost only once it's in the gas. An H atom that splits off an arriving molecule on a metal is assumed not to return. The rate includes the wait for a molecule, so it can't exceed the collisions, and methods that all reach that limit may still differ on the barrier. Tunnelling, other conformers and a weakly bound molecule's free gliding are left out, so the spread isn't the whole error. These are single steps on an ideal face, and not rates of growth.", "celsius": [250, 400, 550], "pressures_Pa": {"precursor": 10, "inhibitor": 100, "co-reactant": 100}}, "surfaces": {"TiN(100)": {"is": "bare TiN(100)", "work_function_eV": {"r²SCAN+rVV10": 2.79}}, "SiO₂": {"is": "amorphous SiO₂ with 4.1 OH per nm²", "note": "This is one patch of 1.5 nm² of one glass, whose sites differ from each other and from other patches'. It has strained small rings, and hollows about 5 Å deep.", "slab's_band_edges_from_the_vacuum_eV": {"r²SCAN+rVV10": {"highest_filled": -8.15, "lowest_empty": -1.93}, "HSE06-D3(BJ)": {"highest_filled": -9.09, "lowest_empty": -1.75}}}}, "precursor_on_the_clean_surfaces": {"TiN(100)": {"cell": "1.16 nm², 104 atoms before the gas, 3×3 k-points and 540 eV", "whole_molecule": {"held_by": "2 bonds between its O and the face's Ti, 1 bond between its Mo and the face's N and 2 bonds between its Br and the face's Ti", "shortest_distances_Å": {"its O to the face's Ti": 1.9, "its Mo to the face's N": 2.03, "its Br to the face's Ti": 2.62}, "its_most_stretched_bond": "Mo–Br, by 12%", "bader_charge_of_the_bound_molecule_e": -1.55, "binding_energy_eV": {"r²SCAN+rVV10": -4.87, "rev-vdW-DF2": -4.15, "optB88-vdW": -4.35, "spread": "0.72 eV (15%)"}, "vibrations": "calculated", "desorption": {"log10_prefactor_per_second_at_400_C": 18.5, "log10_rate_constant_per_second": {"r²SCAN+rVV10": [-27.2, -17.0, -10.6], "rev-vdW-DF2": [-20.3, -11.6, -6.2], "optB88-vdW": [-22.2, -13.1, -7.4], "spread": [6.9, 5.4]}}}, "fastest_reaction_by_r²SCAN+rVV10_at_400_C": {"equation": "MoO₂Br₂ → MoO₂Br* + Br*", "doubts": ["Some of these results are doubtful; see the notes after them."], "sort": "scission of its Mo–Br bond", "lengths_at_its_top_Å": {"Mo–Br, parting": 4.06}, "bader_charge_of_the_gas's_atoms_at_its_end_e": -1.63, "reaction_energy_eV": {"r²SCAN+rVV10": -4.33, "rev-vdW-DF2": -3.59, "optB88-vdW": -3.83, "spread": "0.74 eV (17%)"}, "vibrations": "calculated", "log10_prefactor_per_second_at_400_C": 12.6, "notes_on_the_results": {"doubts": ["By r²SCAN+rVV10 at 400 °C its product mostly falls back, so its rate rests on the assumed further step, and would be higher if that is quicker."]}}}, "SiO₂": {"cell": "1.45 nm², 101 atoms before the gas, 1×1 k-points and 540 eV", "whole_molecule": {"held_by": "2 hydrogen bonds between its O and the face's H", "shortest_distances_Å": {"its O to the face's H": 1.87}, "bader_charge_of_the_bound_molecule_e": 0.04, "binding_energy_eV": {"r²SCAN+rVV10": -0.89, "rev-vdW-DF2": -0.82, "optB88-vdW": -1.07, "HSE06-D3(BJ)": -1.15, "ωB97M-V": -0.86, "spread": "0.33 eV (37%)"}, "vibrations": "calculated", "desorption": {"log10_prefactor_per_second_at_400_C": 17.6, "log10_rate_constant_per_second": {"r²SCAN+rVV10": [10.3, 11.9, 12.9], "rev-vdW-DF2": [10.9, 12.4, "at once"], "optB88-vdW": [8.6, 10.6, 11.8], "HSE06-D3(BJ)": [7.8, 10.0, 11.4], "ωB97M-V": [10.6, 12.1, 13.1], "spread": [null]}}}, "fastest_reaction_by_r²SCAN+rVV10_at_400_C": {"equation": "O–H* + MoO₂Br₂ → O–MoO₂Br* + HBr", "sort": "exchange of its Br with the face's O–H", "lengths_at_its_top_Å": {"O–H, parting": 1.15, "H–Br, forming": 1.75, "Mo–O, forming": 2.05}, "reaction_energy_with_the_by_product_in_the_gas_eV": {"r²SCAN+rVV10": 0.16, "rev-vdW-DF2": 0.26, "optB88-vdW": 0.13, "HSE06-D3(BJ)": 0.12, "ωB97M-V": 0.05, "spread": "0.21 eV (131%)"}, "desorption_barrier_of_the_by_product_eV": {"r²SCAN+rVV10": 0.38, "rev-vdW-DF2": 0.34, "optB88-vdW": 0.39, "HSE06-D3(BJ)": 0.4, "ωB97M-V": 0.32, "spread": "0.08 eV (21%)"}, "vibrations": "calculated", "log10_prefactor_per_second_at_400_C": 12.6}, "other_reactions": [{"equation": "O–H* + MoO₂Br₂ → O–MoOBr₂(OH)*", "r²SCAN+rVV10": {"reaction_energy_eV": -0.39}, "notes_on_the_results": {"doubts": ["At 400 °C its product mostly falls back."]}}]}}, "inhibitor_on_the_clean_surfaces": {"TiN(100)": {"cell": "1.16 nm², 104 atoms before the gas, 3×3 k-points and 510 eV", "whole_molecule": {"held_by": "1 bond between its N and the face's Ti", "shortest_distances_Å": {"its N to the face's Ti": 2.37}, "bader_charge_of_the_bound_molecule_e": -0.05, "binding_energy_eV": {"r²SCAN+rVV10": -1.35, "rev-vdW-DF2": -1.16, "optB88-vdW": -1.31, "spread": "0.19 eV (14%)"}, "vibrations": "calculated", "desorption": {"log10_prefactor_per_second_at_400_C": 17.4, "log10_rate_constant_per_second": {"r²SCAN+rVV10": [5.7, 8.3, 9.9], "rev-vdW-DF2": [7.5, 9.7, 11.1], "optB88-vdW": [6.0, 8.6, 10.2], "spread": [1.8, 1.4, 1.2]}}}, "fastest_reaction_by_r²SCAN+rVV10_at_400_C": {"equation": "aniline → NHPh* + H*, by N–H scission, with the H going to the face's N", "doubts": ["Some of these results are doubtful; see the notes after them."], "sort": "scission of its N–H bond at the face's N", "lengths_at_its_top_Å": {"N–H, parting": 1.37, "H–N, forming": 1.25}, "bader_charge_of_the_gas's_atoms_at_its_end_e": -0.31, "reaction_energy_eV": {"r²SCAN+rVV10": -0.71, "rev-vdW-DF2": -0.42, "optB88-vdW": -0.57, "spread": "0.29 eV (41%)"}, "vibrations": "calculated and estimated", "log10_prefactor_per_second_at_400_C": 12.8, "notes_on_the_results": {"doubts": ["By r²SCAN+rVV10 at 400 °C its H could return within a second, so its rate holds only if that H is carried off."]}}, "other_reactions": [{"equation": "aniline → C₆H₆N* + H*, by C–H scission, on the face's metal atoms", "doubts": ["Some of these results are doubtful; see the notes after them."], "r²SCAN+rVV10": {"reaction_energy_eV": -0.55}, "notes_on_the_results": {"doubts": ["Its reaction energy is that of a lower form of the product, to which no way was calculated."]}}, {"equation": "aniline → C₆H₆N* + H*, by C–H scission, with the H going to the face's N", "r²SCAN+rVV10": {"reaction_energy_eV": -0.03}, "notes_on_the_results": {"doubts": ["At 400 °C its product mostly falls back."]}}]}, "SiO₂": {"cell": "1.45 nm², 101 atoms before the gas, 1×1 k-points and 540 eV", "whole_molecule": {"held_by": "1 hydrogen bond between its N and the face's H", "shortest_distances_Å": {"its N to the face's H": 1.73}, "bader_charge_of_the_bound_molecule_e": 0.11, "binding_energy_eV": {"r²SCAN+rVV10": -1.13, "rev-vdW-DF2": -1.03, "optB88-vdW": -1.3, "HSE06-D3(BJ)": -1.16, "ωB97M-V": -1.17, "spread": "0.27 eV (24%)"}, "vibrations": "calculated", "desorption": {"log10_prefactor_per_second_at_400_C": 17.1, "log10_rate_constant_per_second": {"r²SCAN+rVV10": [7.5, 9.6, 11.0], "rev-vdW-DF2": [8.5, 10.4, 11.6], "optB88-vdW": [5.8, 8.4, 9.9], "HSE06-D3(BJ)": [7.2, 9.4, 10.8], "ωB97M-V": [7.1, 9.4, 10.8], "spread": [2.7, 2.0, 1.7]}}}, "fastest_reaction_by_r²SCAN+rVV10_at_400_C": {"equation": "OH* + aniline → NHPh* + H₂O", "doubts": ["Some of these results are doubtful; see the notes after them."], "sort": "condensation of its N–H with the face's O–H group", "lengths_at_its_top_Å": {"N–H, parting": 1.34, "O–H, parting": 1.34, "Si–N, forming": 1.85, "H–O, forming": 1.18}, "desorption_barrier_of_the_by_product_eV": {"r²SCAN+rVV10": 0.5, "rev-vdW-DF2": 0.38, "optB88-vdW": 0.46, "HSE06-D3(BJ)": 0.39, "ωB97M-V": 0.47, "spread": "0.12 eV (24%)"}, "vibrations": "calculated", "log10_prefactor_per_second_at_400_C": 11.8, "notes_on_the_results": {"doubts": ["An approximate top stands in for its transition state, so its rate is rough.", "Its top is a saddle that a separate search of ours found, and wasn't converged again here."]}}, "other_reactions": [{"equation": "aniline → NHPh* + H*, by N–H scission, opening one of the face's Si–O bonds", "r²SCAN+rVV10": {"reaction_energy_eV": -0.46}, "notes_on_the_results": {"doubts": ["At 400 °C its product mostly falls back."]}}]}}, "inhibitor_layers": {"TiN(100)": {"form": "a layer of C₆H₆N from aniline, held by N–Ti bonds (aniline → C₆H₆N* + ½ H₂)", "doubts": ["Some of these results are doubtful; see the notes after them."], "molecules_in_the_cell": 8, "height_Å": 6.5, "bonds_to_the_face": {"N–Ti": {"for_each_molecule": 1.0, "mean_Å": 1.97}}, "share_of_the_face_hidden_from_above": 0.92, "widest_opening_from_above_Å": 0.9, "widest_opening_with_one_missing_Å": 2.0, "energy_of_adding_the_first_eV": {"r²SCAN+rVV10": -1.27, "rev-vdW-DF2": -0.99, "optB88-vdW": -1.19, "spread": "0.28 eV (22%)"}, "loss_by_H₂": {"equation": "C₆H₆N* + H₂ → aniline + H*", "note": "In r²SCAN+rVV10 its top is crossed far faster than this, and the rate is set by the escape of what leaves.", "reaction_energy_with_the_by_product_adsorbed_eV": {"r²SCAN+rVV10": -0.02, "rev-vdW-DF2": 0.06, "optB88-vdW": 0.09, "spread": "0.11 eV"}, "reaction_energy_with_the_by_product_in_the_gas_eV": {"r²SCAN+rVV10": 1.66, "rev-vdW-DF2": 1.6, "optB88-vdW": 1.86, "spread": "0.26 eV (16%)"}, "vibrations": "calculated", "log10_rate_per_molecule_per_second": {"r²SCAN+rVV10": [-7.4, -1.6], "rev-vdW-DF2": [-6.9, -3.4, -1.2], "optB88-vdW": [-9.4, -5.4, -2.8]}}, "notes_on_the_results": {"doubts": ["The program warned of the cell with 4 molecules (density in vacuum).", "The program warned of the cell with 5 molecules (density in vacuum).", "The program warned of the cell with 6 molecules (density in vacuum).", "The program warned of the cell with 7 molecules (density in vacuum).", "The program warned of the cell with 8 molecules (density in vacuum).", "The program warned of the cell with 9 molecules (density in vacuum).", "The program warned of the layer with a hole (density in vacuum)."]}}, "SiO₂": {"form": "a layer of C₆H₆N from aniline, held by N–Si bonds, in place of some of the face's OH (aniline + OH* → C₆H₆N* + H₂O)", "molecules_in_the_cell": 5, "molecules_per_nm2": 3.4, "height_Å": 3.9, "bonds_to_the_face": {"N–Si": {"mean_Å": 1.7}}, "hydrogen_bonds": {"the face's O–H to its N": {"for_each_molecule": 0.2, "mean_Å": 1.78}, "its N–H to the face's O": {"for_each_molecule": 0.2, "mean_Å": 2.17}}, "share_of_the_face_hidden_from_above": 0.81, "widest_opening_from_above_Å": 3.2, "widest_opening_with_one_missing_Å": 4.3, "energy_of_adding_the_first_eV": {"r²SCAN+rVV10": 0.11, "rev-vdW-DF2": 0.12, "optB88-vdW": -0.07, "HSE06-D3(BJ)": -0.05, "ωB97M-V": 0.0, "spread": "0.19 eV (173%)"}, "notes_on_the_results": {"doubts": ["By r²SCAN+rVV10 this form wouldn't be taken up in 100 s at 100 Pa and then stay for a second, between 100 and 300 °C, so the layer may not form.", "At 200 °C, with the inhibitor at 100 Pa and what it gives off at 0.1 Pa, this layer's free energy is about 0.4 eV a cell above that of a layer of 1 molecule, by r²SCAN+rVV10 and a lone molecule's thermal terms. So it would fill only with more of the inhibitor, or less of that gas."]}}}, "precursor_on_a_full_layer": {"TiN(100)": {"cell": "1.78 nm², with 264 atoms in the slab and its layer, 2×2 k-points and a cutoff of 540 eV", "not_searched": ["The products of scission of its Mo–Br bond didn't keep their bonds as DFT relaxed them."], "whole_molecule": {"held_by": "no bond or hydrogen bond, going by distances", "shortest_distances_Å": {"its O to an inhibitor's H": 2.46}, "bader_charge_of_the_bound_molecule_e": -0.29, "binding_energy_eV": {"r²SCAN+rVV10": -0.44, "rev-vdW-DF2": -0.37, "optB88-vdW": -0.51, "spread": "0.14 eV (32%)"}, "vibrations": "estimated", "desorption": {"log10_rate_constant_per_second": {"r²SCAN+rVV10": ["at once", "at once", "at once"], "rev-vdW-DF2": ["at once", "at once", "at once"], "optB88-vdW": ["at once", "at once", "at once"]}}}, "notes_on_the_results": {"doubts": ["The whole precursor binds more strongly once it has entered between the inhibitors, which is listed as a reaction."]}}, "SiO₂": "It wasn't calculated, since this layer isn't shown to stay at any of these temperatures, by any of the methods."}, "precursor_on_a_layer_with_one_molecule_missing": {"TiN(100)": {"cell": "1.78 nm², with 251 atoms in the slab and its layer, 2×2 k-points and a cutoff of 540 eV", "whole_molecule": {"held_by": "bonding of its O to the face's Ti, bonding of its Mo to the face's N, bonding of its Br to the face's Ti, bonding of its Mo to an inhibitor's N, hydrogen bonding of its Br to an inhibitor's H and hydrogen bonding of its O to an inhibitor's H", "shortest_distances_Å": {"its Mo to the face's N": 2.11, "its O to the face's Ti": 1.85}, "bader_charge_of_the_bound_molecule_e": -1.24, "binding_energy_eV": {"r²SCAN+rVV10": -3.92, "rev-vdW-DF2": -3.39, "optB88-vdW": -3.67, "spread": "0.53 eV (14%)"}, "vibrations": "estimated", "desorption": {"log10_prefactor_per_second_at_400_C": 19.1, "log10_rate_constant_per_second": {"r²SCAN+rVV10": [-18.0, -9.7], "rev-vdW-DF2": [-12.9, -5.8, -1.2], "optB88-vdW": [-15.6, -7.9, -3.0]}}}, "reactions": "No further reaction was searched, since in the learned potential the precursor reacts freely with the face itself. The products of scission of its Mo–Br bond didn't keep their bonds as DFT relaxed them."}, "SiO₂": "It wasn't calculated, since this layer isn't shown to stay at any of these temperatures, by any of the methods."}, "comparison": {"about": "These are calculated steps on ideal slabs, and no forecast of whether or where a film grows, even where the methods agree. A rule that we built on such steps called 22 of 50 published cases of selective deposition rightly (44%), where always saying “no selectivity” gets 25. What follows comes from the same states as the rates above. The precursor's uptake is how often an empty site gains it for at least a second. Where the bound molecule stays that long, every collision is assumed to count, less any that a calculated saddle before that state turns back. Otherwise it's the collisions times the chance of its likeliest reaction that leaves its central atom there. It has a range where a product can fall back or carry that atom off, or where the whole molecule, if it ignored its neighbours, would fill most sites but leaves within a second, as the further step that uses that state up takes a second or no time. Where r²SCAN+rVV10 has a by-product leave within that second, its calculated exit is the further step, and gives no range. By our own criterion the inhibitor stays where a lone molecule takes the layer's form within 100 s at 100 Pa, and then can't return to the gas within a second. A form that loses an H to a metal, or an acidic one to a bare metallic nitride's N or a metal's adsorbed O (whose hop to the metal is assumed), stays instead unless it's over 0.2 eV uphill in free energy, with that H adsorbed or gone as H₂ at 0.1 Pa, and always where we lack the H's energy. The layer is then taken to be complete, unless heat removes one of its molecules, or takes one over the top of a scission on a metal (other than a β hydrogen's), within a second, which may only thin it, and the precursor then has no rate. Nor has it where a form that wouldn't last crosses such a top, or loses one of two fragments other than H, sooner than it returns to the gas. Otherwise, where no form stays the surface is taken to be clean, though a few molecules may still break there, and where only another form does, whose layer wasn't calculated, the precursor has no rate. A layer is full by our own cut-off on what a further molecule gains, and a missing molecule's site is as it was before the inhibitor came. Further bonds, cross-links and reactions of a molecule's leftover ligands are left out, and only a few sorts of loss were searched. A form that has given off a by-product is assumed not to return, though on a hydroxylated oxide it might, by taking a neighbouring OH's proton.", "the_inhibitor's_fate": {"TiN(100)": {"note": "These leave out its decomposition, which has no calculated rate.", "r²SCAN+rVV10": ["stays unless it decomposes", "stays unless it decomposes", "stays unless it decomposes"], "rev-vdW-DF2": ["stays unless it decomposes", "stays unless it decomposes", "stays but may not fill its layer"], "optB88-vdW": ["stays unless it decomposes", "stays unless it decomposes", "stays unless it decomposes"]}, "SiO₂": {"r²SCAN+rVV10": ["reacts too slowly to stay", "reacts too slowly to stay", "reacts too slowly to stay"], "rev-vdW-DF2": ["reacts too slowly to stay", "reacts too slowly to stay", "reacts too slowly to stay"], "optB88-vdW": ["reacts too slowly to stay", "reacts too slowly to stay", "reacts too slowly to stay"], "HSE06-D3(BJ)": ["reacts too slowly to stay", "reacts too slowly to stay", "reacts too slowly to stay"], "ωB97M-V": ["reacts too slowly to stay", "reacts too slowly to stay", "reacts too slowly to stay"]}}, "log10_of_the_precursor's_uptake_on_TiN(100)_over_that_on_SiO₂": {"without the inhibitor": {"r²SCAN+rVV10": ["2.2 to 4.6", "2.8 to 4.7", "3.2 to 4.7"], "rev-vdW-DF2": ["3.4 to 6.5", "3.8 to 6.2", "4.0 to 6.0"], "optB88-vdW": ["2.3 to 5.2", "2.9 to 5.1", "3.2 to 5.1"], "spread": [1.9, 1.5, 1.3]}}, "at_400_C": {"the inhibitor": "By r²SCAN+rVV10, on TiN(100) the inhibitor stays unless it decomposes, and on SiO₂ it reacts too slowly to stay. On TiN(100) the layer's form lasts only if the H that it loses is carried off. On TiN(100) no rate is given for the layer's loss by heat. On SiO₂ the inhibitor would react in about 10^3.9 s, so a longer dose or a slightly lower barrier would leave some of it. On SiO₂ the inhibitor's own barrier is rough, as its top is no saddle.", "without the inhibitor": "By r²SCAN+rVV10, on TiN(100) the precursor binds by 4.9 eV and stays, and is assumed to be taken up at every collision, which is an upper limit, as any barrier on its way in is left out. On SiO₂ the precursor is taken up by reacting (O–H* + MoO₂Br₂ → O–MoO₂Br* + HBr), at about 10^-1 s⁻¹, or at about 10^1 s⁻¹ if the product of another path (O–H* + MoO₂Br₂ → O–MoOBr₂(OH)*), which can fall back, is used up at once. Its calculated uptake is at least tenfold faster on TiN(100) by all 3 methods."}}, "run_times": {"about": "Measured hours of all the calculations that this pair draws on, most of which other records share. A card is a GPU.", "programs": ["dft", "dft", "PET-MAD-S 1.6.0", "simple-dftd3 1.7"], "r²SCAN+rVV10": {"core_hours": 1106.14}, "rev-vdW-DF2": {"core_hours": 148.49}, "optB88-vdW": {"core_hours": 159.74}, "HSE06-D3(BJ)": {"core_hours": 2.8, "card_hours": 0.12}, "ωB97M-V": {"core_hours": 7.06, "card_hours": 0.23}, "searches, and other runs": {"core_hours": 659.14, "card_hours": 0.22}}}